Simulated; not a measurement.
{"formula": "Ni3Ge", "space_group": "Pm-3m", "property": "phonon-limited electrical resistivity", "method": {"name": "Harmonic phonons and their coupling to the electrons by linear response in r²SCAN, without spin–orbit coupling, and then the Boltzmann equation, whose result our own script scales to the converged plasma energy", "program": "dft", "known_error": "In our tests it gave 0.35 to 1.6 times the measured resistivities of 37 compounds, and typically 0.85 times."}, "notes": ["The mesh of phonons stands for a supercell 12 Å wide. The electrons' smearing of 0.4 eV, with which the phonons were calculated, can hide a weak charge-density wave. For the sums over the Fermi surface, the phonons and their coupling were interpolated onto a much denser mesh.", "The wire is a square one along an edge of the cubic cell, whose walls scatter every electron diffusely. Wires in other directions may differ: in our two tests on cubic metals, they gave up to 7% more in NiAl, and about twice as much in ReO₃.", "In our tests on 20 superconductors, λ in r²SCAN was typically 1.5 times the value inferred from experiment."], "caution": "The crystal's structure or ground state is in some doubt; see the notes after the results.", "structure": {"cell": {"a": 3.533}, "sites": [["Ni", "3c", 0, 0.5, 0.5], ["Ge", "1a", 0, 0, 0]], "relaxed_in": "r²SCAN", "starting_structure": "a calculated one from the Materials Project"}, "values": {"resistivity_300K_microohm_cm": 38, "resistivity_rise_300K_percent_per_K": 0.37, "resistivity_77K_microohm_cm": 5.5, "resistivity_of_8nm_wire_along_best_of_three_axes_300K_microohm_cm": 67, "current_weighted_mean_free_path_300K_nm": 10, "drude_lifetime_300K_fs": 36, "electronic_thermal_conductivity_by_wiedemann_franz_300K_W_per_m_K": 19, "plasma_energy_eV": 1.9, "root_mean_square_fermi_speed_1e6_m_per_s": 0.16, "states_of_both_spins_at_fermi_level_per_eV_per_atom": 0.63, "electron_phonon_coupling_lambda": 0.12, "transport_electron_phonon_coupling": 0.15, "phonon_energy_below_which_half_of_the_transport_coupling_lies_meV": 20, "phonon_energy_below_which_half_of_the_resistivity_at_77K_lies_meV": 14}, "ground_state": {"method": "r²SCAN", "program": "dft", "energy_above_hull_meV_per_atom": 0, "magnetic_order": "none"}, "notes_on_the_results": {"notes": ["In μΩ cm, the resistivity is 1207 times the transport coupling, λ_tr, over the square of the plasma energy in eV, times 0.95 for how fully 300 K excites the phonons, and times 0.80 for the rest: the current favours the states that scatter least, and the bands change within kT of the Fermi level. The rise with temperature and the value at 77 K are by Ziman's formula, which at 77 K lay 10 to 80% above the full Boltzmann equation in our tests.", "The mean free path isn't scaled to the converged plasma energy, and its convergence with the mesh for the Fermi surface wasn't checked. With an eighth of the points on the mesh for the Fermi surface, the resistivity comes out 7% higher, and the wire's differs by under 1%. That is usually mostly the coarser mesh's own error, and no error bar. The full mesh's density of states is within 3% of the converged one. The phonons' own mesh wasn't refined.", "The remaining notes are on the crystal's structure and ground state.", "Learned potentials relaxed some other structures of this formula and put them higher, and DFT didn't calculate them, so one may still be lower."]}, "run_times": {"this_property": ["r²SCAN single point (4 atoms, 256 k-points): 5 s on 4 vCPUs (AMD EPYC).", "r²SCAN relaxation, 2 runs (4 atoms): 6 s (864 k-points, 4 steps) and 12 s (4,394 k-points, 2 steps) on 4 vCPUs (AMD EPYC).", "r²SCAN DFPT electron–phonon coupling with its ground state, Boltzmann resistivity and Eliashberg equations (4 atoms, 864 k-points, 32-point q-mesh, 16,384-point fine k- and q-mesh): 16 min on 16 vCPUs (AMD EPYC).", "Together these used 4.2 vCPU-hours."]}}